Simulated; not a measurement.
{"film": "amorphous In–Ga–Zn oxide (In:Ga:Zn = 4:1:1)", "defect": "one added H", "method": "Plane-wave PAW DFT in VASP 6.6.1, with the potentials In_d, Ga_d_GW, Zn, O and H, at 450 eV, in a periodic amorphous cell of about 72 metal atoms, made self-consistent at the one k-point (¼, ¼, ¼). Each run begins with a rough one in PBEsol, which in a charged cell gives a BRMIX warning, as it starts from neutral atoms. Every run is a single point at a structure that r²SCAN relaxed in our DFT code, in a cell that a learned potential had quenched. A defect's structure is a minimum from a search about one site. It needn't be the lowest there, nor its charge the stable one. The cell has one defect for about 100 O, and a uniform background cancels any charge. Its O are matched to the perfect film's by the least movement, which also names any vacant site, and a distance from the defect is from the nearest of that site and its H. r²SCAN and LAK are meta-GGAs, and HSE06 is a screened hybrid. A shift is a core electron's binding energy, as XPS sees it, less its element's mean in the perfect cell. An initial-state shift has no hole, and is that of the depth of r²SCAN's 1s level, for the metals too. A shift with the hole comes from the cost in total energy of taking an electron from one atom's O 1s, In 3d, Ga 2p or Zn 2p shell and out of the cell, while the valence electrons relax, without spin, and the atoms and the other core electrons are held. That cost less the 1s level's depth is set against its mean over eight O, or two atoms of that metal, drawn at random from the perfect cell, and the difference is added to the initial-state shift. A defect's cell is aligned with the perfect one on the levels of the half of the atoms that lie furthest from the defect. The atoms described are any hydroxyl's O, the nearest metal to any H on metal and, where electrons are trapped, the nearby metal or pair of metals whose spheres gain most s electrons in r²SCAN. Beside an H, those must also match the metals that hold the electrons in our DFT code. If that leaves no O or no metal, the most changed one is added, which is that within 4 Å whose 1s level the defect moves most, up or down. In, Ga and Zn count as bonded to O within 2.65, 2.35 and 2.5 Å, and to H within 2.45, 2.2 and 2.25, and H to O within 1.3.", "film's_making": "The film is modelled by 7 cubic, periodic and stoichiometric cells of 174 atoms, with no surface and no hydrogen of their own. A learned potential cooled each from a melt, at 10 K/ps from 1,900 to 700 K, at no pressure. 1 more of this film's cells was dropped for beginning to crystallise. r²SCAN relaxed the cells to zero pressure, though a cube keeps a shear stress of about 1 GPa, and aged them: it put a vacancy (neutral, and +2) or a proton at each O, or a hydride beside each metal atom, relaxed, undid that and relaxed again, and kept any form that was over 0.04 eV lower with no O–O or metal–metal bond. A wider search can still find lower ones. A sputtered or ALD film isn't made so, and its structure may differ.", "known_errors": "An initial-state shift can have the wrong sign beside a defect: in our first 450 or so defects, r²SCAN's hole added 0.4 to 1.0 eV at a hydroxyl, and took 0.3 to 1.0 eV from a metal with trapped electrons, 0.2 ± 0.1 from a hydride's metal and 0.1 ± 0.2 from an O beside a vacancy. Beside a charged defect that was alone, with no free carriers, the shifts would be roughly 0.2 eV higher for each positive charge and lower for each negative one, which can be 100% of them, and that isn't added. The few drawn atoms leave the zero of the shifts with a hole unsure by about 0.04 eV, or 8% of a shift of 0.5 eV. In five defects' cells, a cutoff of 600 eV or four k-points moved r²SCAN's shifts by at most 0.01 eV, or 2% of their mean size. Between gases, such shifts were within about 5% of those of PySCF with all electrons, though each metal had only two or three gases. No larger cell was tried, and no second code has repeated a film.", "lab_check": "Against hydroxyls' measured O 1s shifts in eight crystalline hydroxides and oxyhydroxides, r²SCAN's were 14% (0.16 eV) off on average, mostly too small, which passes our bar of 25%. LAK's and HSE06's were 12% off. In amorphous InGaZnO₄, ZnGa₂O₄ and ZnAl₂O₄, seven separations of O 1s from a metal's line, less the same in that metal's own oxide, were 92% (0.23 eV) off in r²SCAN, which misses that bar, though the sources themselves scatter by 0.1 to 0.3 eV. The shifts of metal–metal bonds in GaSe and InSe had the right sign and were 33% too small, but are too few for a test. No shift at a vacancy or a hydride was checked.", "series": "XPS shifts: added H atoms in amorphous In–Ga–Zn oxide (In:Ga:Zn = 4:1:1)", "cell": {"name": "cell 5, site 103", "atoms_with_no_defect": "In48 Ga12 Zn12 O102", "side_Å": 13.17, "film's_density_g/cm³": 6.37}, "charge": "−1", "hydrogen_is": "H on metal", "atoms_within_4_Å_of_the_defect_or_described_below,_by_their_numbers_in_this_cell,_xyz_in_Å": "H 174: 0.00 0.00 0.00; Zn 65: 1.32 1.01 -0.47; In 8: -1.20 0.30 1.47; O 107: 0.65 1.26 2.16; O 92: 1.63 -0.05 -2.03; O 102: -2.50 -1.09 -0.21; O 105: -2.37 1.68 0.42; O 83: 1.86 -2.06 1.19; O 155: 0.81 2.93 -0.37; O 121: -1.49 1.41 -2.29; In 6: 2.22 -0.23 2.17; O 146: -1.12 -1.54 2.48; Zn 69: -1.13 2.90 -0.65; O 137: 2.87 1.23 0.72; In 47: -0.07 0.15 -3.24; O 103: -0.53 -1.85 -2.73; In 45: -3.15 0.53 -1.36; In 26: 0.11 -3.11 1.79; In 29: 2.19 -2.04 -2.19; In 22: -2.04 -2.73 -1.52; O 141: -0.99 -3.65 0.14; In 39: 1.94 3.05 1.57", "about_this_form": ["This form came from a search for H on metal, which usually isn't the lowest at this charge: in r²SCAN a hydroxyl beside a metal–metal bond is often lower."], "atoms": [{"line": "O 1s of atom 107", "is": "the most changed O within 4 Å", "neighbours_(and_how_many_O_each_metal_has)": "Zn at 1.95 Å (5 O), In at 2.17 Å (5 O), In at 2.20 Å (5 O), In at 2.29 Å (7 O)", "from_the_defect_Å": 2.58, "in_the_perfect_film": "Zn at 1.98 Å (4 O), In at 2.05 Å (6 O), In at 2.13 Å (5 O)", "moved_from_there_Å": 1.1, "initial-state_shift_in_r²SCAN_eV": -0.51, "of_which_the_change_from_the_perfect_film_eV": 0.31, "shift_with_the_hole_eV": {"r²SCAN": -0.64, "LAK": -0.68, "HSE06": -0.68}}, {"line": "Zn 2p of atom 65", "is": "the nearest metal to an H on metal", "neighbours": "O at 1.91, 1.97 and 1.99 Å; H at 1.73 Å; nearest metal In at 2.95 Å", "from_the_defect_Å": 1.73, "in_the_perfect_film": "O at 1.88, 1.98, 1.99 and 2.00 Å; nearest metal In at 2.92 Å", "moved_from_there_Å": 0.12, "initial-state_shift_in_r²SCAN_eV": 0.12, "of_which_the_change_from_the_perfect_film_eV": 0.43, "shift_with_the_hole_eV": {"r²SCAN": -0.26, "LAK": -0.32, "HSE06": -0.28}}], "other_atoms_within_4_Å": {"columns": "the atom (and its neighbours), its distance from the defect in Å, its initial-state shift in r²SCAN, and the change in that from the perfect film, in eV", "rows": ["In 8 (5 O and 1 H, was 6 O) 1.92 -0.10 0.40", "O 92 (In2Zn) 2.61 -0.12 -0.10", "O 102 (In4) 2.74 -0.03 -0.19", "O 105 (In3Zn2) 2.94 -0.37 0.10", "O 83 (In2Ga) 3.02 0.12 0.20", "O 155 (InZn3) 3.06 -0.11 -0.01", "O 121 (In3Zn) 3.07 0.31 0.02", "In 6 (5 O) 3.12 -0.19 0.19", "O 146 (In3) 3.13 -0.07 0.21", "Zn 69 (5 O) 3.18 -0.30 0.04", "O 137 (In3Zn) 3.20 -0.65 -0.03", "In 47 (5 O) 3.24 0.09 0.06", "O 103 (In3) 3.34 -0.05 0.03", "In 45 (5 O, was 6 O) 3.47 0.32 0.00", "In 26 (6 O, was 5 O) 3.60 0.27 0.17", "In 29 (5 O) 3.71 0.44 -0.01", "In 22 (6 O) 3.73 -0.09 -0.03", "O 141 (In4) 3.78 -0.04 0.08", "In 39 (7 O, was 6 O) 3.94 0.07 0.12"]}, "initial-state_shifts_in_r²SCAN_of_the_cell's_102_O": {"mean_change_from_the_perfect_film_of_the_11_within_4_Å_eV": 0.06, "greatest_eV": {"here": 0.87, "at_the_same_sites_in_the_perfect_film": 0.86}, "number_over_+0.8_eV": {"here": 1, "at_the_same_sites_in_the_perfect_film": 1}}, "rough_addition_to_the_shifts_beside_the_defect_if_it_were_alone,_with_no_background_or_free_carriers,_as_a_point_charge_in_the_film's_calculated_static_permittivity_eV": -0.18, "mean_seconds_for_one_hole_on_16_vCPUs,_with_the_last_two_starting_from_r²SCAN's_orbitals": {"the start in PBEsol": 264, "r²SCAN": 428, "LAK": 710, "HSE06": 2716}, "run_times": ["r²SCAN ground state, with core levels and field gradients, in VASP, 2 runs (174 to 175 atoms): 583 to 937 s each on 16 vCPUs (AMD EPYC).", "single points with a core hole in r²SCAN, then LAK, then HSE06, in VASP, 2 runs (175 atoms): 3,990 to 4,248 s each on 16 vCPUs (AMD EPYC).", "LAK ground state, with core levels and field gradients, in VASP (175 atoms): 623 s on 16 vCPUs (AMD EPYC).", "HSE06 ground state, with core levels and field gradients, in VASP (175 atoms): 3,048 s on 16 vCPUs (AMD EPYC)."]}